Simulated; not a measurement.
{"material": "amorphous Ti₀.₇Ga₀.₃O₁.₈₅ on Si", "family": "amorphous insulators on silicon, germanium and other cubic channels", "design": {"channel": "Si", "host": "Ti", "guest": "Ga", "share": 0.3, "nitrogen": 0}, "what": "one periodic stack of amorphous Ti₀.₇Ga₀.₃O₁.₈₅ and Si(001), with two interfaces", "formula": "Ga12Ti28O90Si88", "method": "A stack is periodic, with two abrupt interfaces on Si(001), and has no native oxide, interlayer, hydrogen or fixed charge. The insulator has just enough extra anions to take the electrons of the faces' cut bonds. The insulator was melted and quenched between the faces by the learned potential PET-MAD, with every mass set to 25 u, under restraints that keep the channel whole, its back bonds free of anions, the anions apart and the film unpolarised. Then r²SCAN relaxed it for up to about eight steps at one k-point, with the channel's inner planes held, and lined up the two sides by the potentials at their atoms. The insulator's edges are medians over 6 cells of the glass alone, which PET-MAD quenched and r²SCAN relaxed. They are from PBE0 with 1/ε∞ of exact exchange, in one snapshot of PET-MAD's zero-point and 300 K vibrations. The channel's edges are HSE06's at r²SCAN's lattice, with the valence edge raised as spin–orbit coupling raises r²SCAN's. The code is our DFT code, but for the channel's lattice and spin–orbit shift and the glass's ε∞, which are VASP's.", "check_against_measurements": {"summary": "This method failed its check, against internal photoemission from one group on 12 channels and photoemission from seven groups on silicon. Between channels, a change in the insulator's conduction edge over the channel's valence edge was 0.68 eV off (root mean square), where 0.5 was allowed and predicting no change gives 0.70. A change of insulator was 0.69 eV off for electrons, against 0.64, and 0.87 for holes, against 0.92. Without silica, both were about twice as far off as predicting no change. Against internal photoemission, the conduction edges of insulators other than silica lay 0.5 eV too low on silicon, on average, and 0.5 eV too high on germanium. Barriers for holes were 0.7 eV too high on average, and Al₂O₃'s and HfO₂'s on silicon 0.9 to 2.3 eV too high. Nine of the alloy channels weren't compared, SiGe among them. The channel's gap, which the barrier for electrons subtracts, is unchecked, as are the density, the permittivity and the bonds.", "properties": {}}, "caveats": ["The potential feels no long-range field, and it sets where the ions near the interface end up, and so the interface's dipole. Melting eight pairs again in r²SCAN moved their mean barriers by up to 0.7 eV, and the standard errors leave that out.", "A stack has a gap if r²SCAN gives it over 0.3 eV at its one k-point. The others are averaged in, and the mean is unsound if they are the majority.", "By our own rule, a cell is partly crystallised if its cations' strongest Bragg peak is over half a perfect crystal's. Glassy ones have 0.15 to 0.4 of it, and some lie between.", "The hybrid's gaps of these glasses can miss those of real films by about 2 eV either way. Silica's is 9.9 eV against a measured 8.9 (Afanas'ev and Stesmans, 2000)."], "against_photoemission": "This very pair wasn't compared. In the check's TiO₂ on Si, the barrier for holes is 1.13 eV above one group's measured value. This design may miss by another amount.", "this_stack": {"electron_barrier_ev": 0.073, "hole_barrier_ev": 3.83, "r2scan_gap_at_one_k_point_ev": 0.063}, "mean_of_all_stacks": {"electron_barrier_ev": 0.224, "hole_barrier_ev": 3.679, "percent_with_a_gap": 50.0}, "partly_crystallised": false, "strongest_bragg_peak_of_the_cations": 0.292, "mean_atom_of_the_channel_faces": {"bonds_to_insulator_anions": 2.0, "bonds_to_insulator_cations": 0.0, "bonds_along_the_face": 0.0, "share_with_under_four_bonds": 0.0}, "largest_force_left_ev_angstrom": 0.104, "quench_ps": 14.4, "structure_from_learned_potential": {"lattice_angstrom": [[10.88, 0.0, 0.0], [0.0, 10.88, 0.0], [0.0, 0.0, 30.764]], "sites_fractional": [["Si", 0.0132, 0.0223, 0.4397], ["Si", 0.2339, 0.2124, 0.4447], ["Si", 0.0299, 0.5105, 0.4452], ["Si", 0.229, 0.7285, 0.4452], ["Si", 0.5095, 0.0114, 0.4396], ["Si", 0.723, 0.2142, 0.4407], ["Si", 0.507, 0.5251, 0.4415], ["Si", 0.7257, 0.7163, 0.446], ["Si", 0.1334, 0.3675, 0.4007], ["Si", 0.3694, 0.1165, 0.3955], ["Si", 0.1229, 0.8725, 0.4], ["Si", 0.3742, 0.6339, 0.3969], ["Si", 0.619, 0.3735, 0.4015], ["Si", 0.8741, 0.1266, 0.3951], ["Si", 0.6274, 0.8674, 0.4001], ["Si", 0.8758, 0.6149, 0.4024], ["Si", 0.0018, 0.2545, 0.3539], ["Si", 0.2453, 0.9929, 0.353], ["Si", 0.9955, 0.7472, 0.356], ["Si", 0.2514, 0.4988, 0.3549], ["Si", 0.4965, 0.2497, 0.3546], ["Si", 0.7495, 0.9949, 0.354], ["Si", 0.5009, 0.7531, 0.3531], ["Si", 0.7482, 0.4954, 0.356], ["Si", 0.125, 0.125, 0.3094], ["Si", 0.375, 0.375, 0.3094], ["Si", 0.125, 0.625, 0.3094], ["Si", 0.375, 0.875, 0.3094], ["Si", 0.625, 0.125, 0.3094], ["Si", 0.875, 0.375, 0.3094], ["Si", 0.625, 0.625, 0.3094], ["Si", 0.875, 0.875, 0.3094], ["Si", 0.0, 0.0, 0.2652], ["Si", 0.25, 0.25, 0.2652], ["Si", 0.0, 0.5, 0.2652], ["Si", 0.25, 0.75, 0.2652], ["Si", 0.5, 0.0, 0.2652], ["Si", 0.75, 0.25, 0.2652], ["Si", 0.5, 0.5, 0.2652], ["Si", 0.75, 0.75, 0.2652], ["Si", 0.125, 0.375, 0.221], ["Si", 0.375, 0.125, 0.221], ["Si", 0.125, 0.875, 0.221], ["Si", 0.375, 0.625, 0.221], ["Si", 0.625, 0.375, 0.221], ["Si", 0.875, 0.125, 0.221], ["Si", 0.625, 0.875, 0.221], ["Si", 0.875, 0.625, 0.221], ["Si", 0.0, 0.25, 0.1768], ["Si", 0.25, 0.0, 0.1768], ["Si", 0.0, 0.75, 0.1768], ["Si", 0.25, 0.5, 0.1768], ["Si", 0.5, 0.25, 0.1768], ["Si", 0.75, 0.0, 0.1768], ["Si", 0.5, 0.75, 0.1768], ["Si", 0.75, 0.5, 0.1768], ["Si", 0.125, 0.125, 0.1326], ["Si", 0.375, 0.375, 0.1326], ["Si", 0.125, 0.625, 0.1326], ["Si", 0.375, 0.875, 0.1326], ["Si", 0.625, 0.125, 0.1326], ["Si", 0.875, 0.375, 0.1326], ["Si", 0.625, 0.625, 0.1326], ["Si", 0.875, 0.875, 0.1326], ["Si", 0.003, 0.9991, 0.089], ["Si", 0.2472, 0.2494, 0.0878], ["Si", 0.0025, 0.4982, 0.0872], ["Si", 0.2499, 0.7457, 0.0891], ["Si", 0.5024, 0.0024, 0.0877], ["Si", 0.7445, 0.2538, 0.0878], ["Si", 0.4996, 0.5023, 0.0872], ["Si", 0.7502, 0.7495, 0.0875], ["Si", 0.1228, 0.3692, 0.0412], ["Si", 0.3734, 0.1259, 0.044], ["Si", 0.1255, 0.8682, 0.0456], ["Si", 0.367, 0.6204, 0.0428], ["Si", 0.6255, 0.3836, 0.0407], ["Si", 0.8738, 0.1247, 0.0475], ["Si", 0.6288, 0.8789, 0.043], ["Si", 0.8788, 0.6255, 0.0435], ["Si", 0.969, 0.2638, 0.0001], ["Si", 0.2693, 0.9731, 0.0035], ["Si", 0.9884, 0.763, 0.9984], ["Si", 0.2618, 0.4747, 0.9955], ["Si", 0.4752, 0.2741, 0.0012], ["Si", 0.7858, 0.9799, 0.0005], ["Si", 0.4772, 0.7702, 0.0046], ["Si", 0.7771, 0.4898, 0.9961], ["Ga", 0.6046, 0.7842, 0.9162], ["O", 0.7807, 0.2265, 0.489], ["Ti", 0.5774, 0.5212, 0.8438], ["O", 0.3614, 0.7739, 0.7662], ["Ga", 0.8554, 0.8833, 0.8642], ["O", 0.5761, 0.3711, 0.8001], ["O", 0.3776, 0.8757, 0.9908], ["O", 0.8215, 0.3822, 0.5526], ["O", 0.946, 0.5124, 0.893], ["O", 0.0631, 0.2093, 0.6681], ["O", 0.4624, 0.163, 0.7678], ["Ti", 0.685, 0.7684, 0.7718], ["O", 0.9289, 0.964, 0.4784], ["Ti", 0.2122, 0.4266, 0.7204], ["O", 0.7604, 0.2619, 0.9077], ["O", 0.1238, 0.6244, 0.4533], ["O", 0.5137, 0.7491, 0.542], ["O", 0.7579, 0.5071, 0.8467], ["Ti", 0.6523, 0.4014, 0.5779], ["O", 0.556, 0.933, 0.8967], ["O", 0.0372, 0.7125, 0.9518], ["Ti", 0.1219, 0.2148, 0.8347], ["O", 0.6604, 0.2267, 0.7121], ["O", 0.8241, 0.702, 0.7518], ["Ti", 0.8704, 0.1312, 0.9148], ["O", 0.1608, 0.6083, 0.8605], ["Ga", 0.4537, 0.2527, 0.8159], ["O", 0.7601, 0.4462, 0.7392], ["O", 0.235, 0.0237, 0.7878], ["O", 0.0277, 0.4419, 0.7173], ["O", 0.3842, 0.5209, 0.7183], ["O", 0.7105, 0.1229, 0.7832], ["O", 0.4534, 0.9647, 0.4841], ["O", 0.9628, 0.5471, 0.7946], ["O", 0.9855, 0.192, 0.9537], ["O", 0.7607, 0.8222, 0.661], ["O", 0.8092, 0.0166, 0.5574], ["O", 0.1189, 0.1186, 0.4571], ["O", 0.4113, 0.4907, 0.4786], ["Ga", 0.9945, 0.0622, 0.681], ["O", 0.2918, 0.8986, 0.5661], ["O", 0.2137, 0.5232, 0.7753], ["O", 0.9363, 0.9884, 0.6328], ["O", 0.8606, 0.0564, 0.7207], ["Ti", 0.2996, 0.8831, 0.8142], ["O", 0.9196, 0.7269, 0.8567], ["O", 0.7691, 0.0488, 0.954], ["O", 0.5334, 0.218, 0.9567], ["O", 0.5278, 0.3716, 0.5447], ["Ti", 0.0672, 0.9655, 0.773], ["O", 0.6116, 0.8972, 0.7349], ["O", 0.6094, 0.6508, 0.8778], ["Ti", 0.9149, 0.4339, 0.835], ["O", 0.614, 0.1154, 0.449], ["O", 0.6911, 0.0611, 0.6565], ["O", 0.3811, 0.5457, 0.6199], ["O", 0.8489, 0.3171, 0.6562], ["Ti", 0.8005, 0.6193, 0.895], ["O", 0.8871, 0.8722, 0.9921], ["O", 0.9196, 0.9546, 0.8061], ["O", 0.362, 0.0012, 0.7062], ["O", 0.1966, 0.4332, 0.662], ["Ti", 0.5945, 0.9924, 0.8461], ["Ga", 0.1787, 0.7877, 0.5522], ["Ga", 0.4104, 0.6085, 0.7695], ["Ga", 0.0884, 0.5861, 0.9167], ["O", 0.9589, 0.1954, 0.8612], ["O", 0.6218, 0.6165, 0.6662], ["O", 0.6208, 0.614, 0.4598], ["Ti", 0.8209, 0.1888, 0.544], ["O", 0.2409, 0.873, 0.8698], ["O", 0.9852, 0.2191, 0.5471], ["Ti", 0.7561, 0.668, 0.6376], ["O", 0.0378, 0.1435, 0.788], ["O", 0.1871, 0.1204, 0.8762], ["O", 0.0391, 0.4293, 0.6028], ["O", 0.8753, 0.3776, 0.9897], ["O", 0.2963, 0.3058, 0.8294], ["O", 0.6948, 0.5744, 0.5827], ["O", 0.0877, 0.3822, 0.84], ["O", 0.017, 0.826, 0.5441], ["Ti", 0.7012, 0.0567, 0.7202], ["Ga", 0.045, 0.6827, 0.8212], ["O", 0.0008, 0.456, 0.4931], ["O", 0.1678, 0.6449, 0.5819], ["Ti", 0.4573, 0.5927, 0.6668], ["Ga", 0.3189, 0.1254, 0.7433], ["Ti", 0.5972, 0.2627, 0.9049], ["O", 0.2045, 0.5095, 0.9486], ["O", 0.4196, 0.7559, 0.6786], ["Ti", 0.6973, 0.3071, 0.7657], ["O", 0.54, 0.409, 0.8859], ["O", 0.5392, 0.1632, 0.859], ["Ga", 0.4023, 0.859, 0.5249], ["O", 0.7553, 0.5527, 0.9483], ["O", 0.7053, 0.2213, 0.5886], ["Ti", 0.7865, 0.9439, 0.6209], ["O", 0.5796, 0.6408, 0.7817], ["O", 0.3102, 0.2489, 0.4869], ["O", 0.6968, 0.8549, 0.8226], ["O", 0.2672, 0.7702, 0.4942], ["Ti", 0.2196, 0.503, 0.6012], ["O", 0.8733, 0.5885, 0.6706], ["O", 0.9797, 0.9701, 0.8995], ["O", 0.4043, 0.5422, 0.8263], ["Ti", 0.9861, 0.3847, 0.547], ["Ti", 0.8781, 0.8803, 0.5267], ["Ti", 0.867, 0.1213, 0.8135], ["Ti", 0.4387, 0.8655, 0.7201], ["Ti", 0.2401, 0.4753, 0.8292], ["O", 0.5335, 0.7111, 0.9612], ["Ti", 0.0135, 0.3615, 0.6595], ["O", 0.8405, 0.3057, 0.8018], ["O", 0.2476, 0.4075, 0.5555], ["O", 0.2406, 0.2729, 0.7348], ["Ti", 0.7014, 0.2488, 0.6498], ["O", 0.2019, 0.0065, 0.958], ["O", 0.7741, 0.7883, 0.9113], ["Ga", 0.6665, 0.7068, 0.5455], ["O", 0.0857, 0.9641, 0.7168], ["O", 0.4535, 0.9411, 0.8177], ["O", 0.1241, 0.8107, 0.7943], ["O", 0.7782, 0.7956, 0.5817], ["Ga", 0.3739, 0.3742, 0.5184], ["O", 0.6028, 0.3763, 0.6356], ["O", 0.3717, 0.3749, 0.9865], ["O", 0.7748, 0.0458, 0.863], ["Ti", 0.8833, 0.5492, 0.7291], ["O", 0.7693, 0.7577, 0.4965], ["Ti", 0.1478, 0.9793, 0.9035]]}, "structure_after_r2scan": {"lattice_angstrom": [[10.88, 0.0, 0.0], [0.0, 10.88, 0.0], [0.0, 0.0, 30.764]], "sites_fractional": [["Si", 0.0149, 0.0261, 0.4388], ["Si", 0.2351, 0.2152, 0.4441], ["Si", 0.0309, 0.5124, 0.4441], ["Si", 0.229, 0.7303, 0.4442], ["Si", 0.5126, 0.012, 0.4393], ["Si", 0.7229, 0.2169, 0.4394], ["Si", 0.5087, 0.5282, 0.4405], ["Si", 0.726, 0.7197, 0.445], ["Si", 0.1341, 0.3691, 0.4004], ["Si", 0.371, 0.1174, 0.396], ["Si", 0.1228, 0.8741, 0.3999], ["Si", 0.3747, 0.6359, 0.3964], ["Si", 0.6193, 0.3754, 0.4012], ["Si", 0.8747, 0.1291, 0.3947], ["Si", 0.6287, 0.8692, 0.3994], ["Si", 0.8762, 0.6167, 0.4024], ["Si", 0.0031, 0.2555, 0.3535], ["Si", 0.2464, 0.9944, 0.3531], ["Si", 0.9963, 0.7478, 0.3557], ["Si", 0.252, 0.4997, 0.3546], ["Si", 0.4972, 0.2499, 0.3545], ["Si", 0.7506, 0.9965, 0.3537], ["Si", 0.5018, 0.7541, 0.3527], ["Si", 0.7488, 0.4967, 0.3557], ["Si", 0.125, 0.125, 0.3094], ["Si", 0.375, 0.375, 0.3094], ["Si", 0.125, 0.625, 0.3094], ["Si", 0.375, 0.875, 0.3094], ["Si", 0.625, 0.125, 0.3094], ["Si", 0.875, 0.375, 0.3094], ["Si", 0.625, 0.625, 0.3094], ["Si", 0.875, 0.875, 0.3094], ["Si", 0.0, 0.0, 0.2652], ["Si", 0.25, 0.25, 0.2652], ["Si", 0.0, 0.5, 0.2652], ["Si", 0.25, 0.75, 0.2652], ["Si", 0.5, 0.0, 0.2652], ["Si", 0.75, 0.25, 0.2652], ["Si", 0.5, 0.5, 0.2652], ["Si", 0.75, 0.75, 0.2652], ["Si", 0.125, 0.375, 0.221], ["Si", 0.375, 0.125, 0.221], ["Si", 0.125, 0.875, 0.221], ["Si", 0.375, 0.625, 0.221], ["Si", 0.625, 0.375, 0.221], ["Si", 0.875, 0.125, 0.221], ["Si", 0.625, 0.875, 0.221], ["Si", 0.875, 0.625, 0.221], ["Si", 0.0, 0.25, 0.1768], ["Si", 0.25, 0.0, 0.1768], ["Si", 0.0, 0.75, 0.1768], ["Si", 0.25, 0.5, 0.1768], ["Si", 0.5, 0.25, 0.1768], ["Si", 0.75, 0.0, 0.1768], ["Si", 0.5, 0.75, 0.1768], ["Si", 0.75, 0.5, 0.1768], ["Si", 0.125, 0.125, 0.1326], ["Si", 0.375, 0.375, 0.1326], ["Si", 0.125, 0.625, 0.1326], ["Si", 0.375, 0.875, 0.1326], ["Si", 0.625, 0.125, 0.1326], ["Si", 0.875, 0.375, 0.1326], ["Si", 0.625, 0.625, 0.1326], ["Si", 0.875, 0.875, 0.1326], ["Si", 0.0027, 0.9998, 0.0892], ["Si", 0.2475, 0.2495, 0.088], ["Si", 0.0025, 0.4987, 0.0873], ["Si", 0.2498, 0.7458, 0.0891], ["Si", 0.5027, 0.0022, 0.0879], ["Si", 0.7444, 0.2545, 0.0879], ["Si", 0.4996, 0.5026, 0.0872], ["Si", 0.7498, 0.7507, 0.0875], ["Si", 0.1244, 0.3709, 0.0413], ["Si", 0.3746, 0.1267, 0.0441], ["Si", 0.1262, 0.8702, 0.0457], ["Si", 0.3678, 0.6212, 0.0426], ["Si", 0.6265, 0.3849, 0.0404], ["Si", 0.8745, 0.1268, 0.0477], ["Si", 0.6283, 0.8797, 0.0424], ["Si", 0.8797, 0.6276, 0.0436], ["Si", 0.97, 0.2671, 0.0011], ["Si", 0.2712, 0.9739, 0.0043], ["Si", 0.9885, 0.7667, 0.999], ["Si", 0.2644, 0.4756, 0.996], ["Si", 0.4752, 0.2757, 0.002], ["Si", 0.7864, 0.9821, 0.0014], ["Si", 0.4762, 0.7711, 0.0045], ["Si", 0.7796, 0.4917, 0.9966], ["Ga", 0.6069, 0.7875, 0.9178], ["O", 0.7807, 0.2345, 0.4881], ["Ti", 0.5807, 0.5218, 0.8469], ["O", 0.361, 0.7852, 0.7665], ["Ga", 0.8564, 0.8907, 0.8644], ["O", 0.582, 0.3789, 0.8017], ["O", 0.3765, 0.8759, 0.9889], ["O", 0.8226, 0.3923, 0.552], ["O", 0.9515, 0.5212, 0.8927], ["O", 0.0652, 0.2149, 0.6673], ["O", 0.4654, 0.1729, 0.7675], ["Ti", 0.691, 0.7831, 0.7705], ["O", 0.9292, 0.9714, 0.4784], ["Ti", 0.2126, 0.4364, 0.7206], ["O", 0.7606, 0.2659, 0.9083], ["O", 0.1254, 0.6253, 0.4531], ["O", 0.5117, 0.7532, 0.5436], ["O", 0.7605, 0.509, 0.8486], ["Ti", 0.6533, 0.4091, 0.5775], ["O", 0.5582, 0.9366, 0.8979], ["O", 0.0366, 0.7192, 0.9515], ["Ti", 0.1234, 0.2226, 0.8362], ["O", 0.6652, 0.2409, 0.712], ["O", 0.8312, 0.7149, 0.7508], ["Ti", 0.8717, 0.135, 0.9166], ["O", 0.1656, 0.6162, 0.8612], ["Ga", 0.4586, 0.2597, 0.8164], ["O", 0.7637, 0.4595, 0.7393], ["O", 0.2378, 0.033, 0.7885], ["O", 0.0301, 0.4525, 0.7163], ["O", 0.3838, 0.5342, 0.718], ["O", 0.7174, 0.1368, 0.7821], ["O", 0.4587, 0.9662, 0.4843], ["O", 0.9664, 0.5566, 0.7949], ["O", 0.9875, 0.1951, 0.9542], ["O", 0.7536, 0.8314, 0.6602], ["O", 0.8087, 0.0251, 0.5572], ["O", 0.1205, 0.1212, 0.4568], ["O", 0.4135, 0.4951, 0.4781], ["Ga", 0.9979, 0.0669, 0.6805], ["O", 0.2902, 0.9032, 0.5651], ["O", 0.2175, 0.5315, 0.7762], ["O", 0.9347, 0.993, 0.6329], ["O", 0.8625, 0.0653, 0.7193], ["Ti", 0.3002, 0.892, 0.8154], ["O", 0.9196, 0.7347, 0.856], ["O", 0.7702, 0.0519, 0.9543], ["O", 0.5339, 0.2162, 0.9574], ["O", 0.5301, 0.3754, 0.5443], ["Ti", 0.0696, 0.9742, 0.7738], ["O", 0.614, 0.9113, 0.7348], ["O", 0.6142, 0.6588, 0.8771], ["Ti", 0.9204, 0.4428, 0.8353], ["O", 0.616, 0.117, 0.4493], ["O", 0.6924, 0.0731, 0.6566], ["O", 0.3834, 0.5574, 0.6203], ["O", 0.852, 0.3296, 0.6557], ["Ti", 0.8043, 0.6253, 0.8961], ["O", 0.8874, 0.8753, 0.991], ["O", 0.9219, 0.9634, 0.8061], ["O", 0.3634, 0.0108, 0.707], ["O", 0.2015, 0.4402, 0.6622], ["Ti", 0.5959, 0.9971, 0.8477], ["Ga", 0.177, 0.7926, 0.5509], ["Ga", 0.4147, 0.6206, 0.7693], ["Ga", 0.0932, 0.5929, 0.918], ["O", 0.961, 0.2062, 0.8618], ["O", 0.6222, 0.622, 0.6657], ["O", 0.6211, 0.6181, 0.4594], ["Ti", 0.8212, 0.1961, 0.5429], ["O", 0.2407, 0.8825, 0.8708], ["O", 0.9851, 0.2263, 0.5462], ["Ti", 0.7547, 0.6773, 0.6368], ["O", 0.0409, 0.1515, 0.7887], ["O", 0.1898, 0.1289, 0.8775], ["O", 0.043, 0.4348, 0.6028], ["O", 0.8782, 0.3808, 0.988], ["O", 0.3032, 0.3158, 0.8305], ["O", 0.6963, 0.5826, 0.5823], ["O", 0.093, 0.3912, 0.8392], ["O", 0.014, 0.8275, 0.5436], ["Ti", 0.7035, 0.0703, 0.7207], ["Ga", 0.0489, 0.6911, 0.8223], ["O", 0.0026, 0.4575, 0.4924], ["O", 0.1676, 0.651, 0.5821], ["Ti", 0.457, 0.6065, 0.6672], ["Ga", 0.3204, 0.1351, 0.7441], ["Ti", 0.5982, 0.2651, 0.9067], ["O", 0.2079, 0.5129, 0.9489], ["O", 0.4236, 0.7698, 0.6785], ["Ti", 0.7039, 0.3186, 0.7661], ["O", 0.5407, 0.4145, 0.8886], ["O", 0.543, 0.1698, 0.8592], ["Ga", 0.4011, 0.8612, 0.5242], ["O", 0.7582, 0.557, 0.9484], ["O", 0.7092, 0.2305, 0.5886], ["Ti", 0.7836, 0.9538, 0.6205], ["O", 0.5828, 0.6606, 0.7749], ["O", 0.3093, 0.2523, 0.487], ["O", 0.6984, 0.8639, 0.8227], ["O", 0.2669, 0.7728, 0.4936], ["Ti", 0.2228, 0.5102, 0.6012], ["O", 0.8733, 0.6014, 0.67], ["O", 0.9804, 0.9794, 0.8992], ["O", 0.4125, 0.5525, 0.8253], ["Ti", 0.9863, 0.392, 0.5469], ["Ti", 0.8771, 0.8879, 0.526], ["Ti", 0.8714, 0.1319, 0.8144], ["Ti", 0.4412, 0.8766, 0.7212], ["Ti", 0.2458, 0.4835, 0.83], ["O", 0.5319, 0.7107, 0.9608], ["Ti", 0.0177, 0.3678, 0.6592], ["O", 0.8485, 0.3151, 0.8009], ["O", 0.2544, 0.4158, 0.5559], ["O", 0.242, 0.2827, 0.7348], ["Ti", 0.7041, 0.2592, 0.6497], ["O", 0.2012, 0.0131, 0.9593], ["O", 0.7757, 0.7947, 0.9115], ["Ga", 0.6659, 0.7145, 0.5449], ["O", 0.0885, 0.9721, 0.7172], ["O", 0.4555, 0.9494, 0.8184], ["O", 0.1271, 0.8188, 0.7951], ["O", 0.7755, 0.8053, 0.5814], ["Ga", 0.3763, 0.3782, 0.5173], ["O", 0.6046, 0.3848, 0.635], ["O", 0.3727, 0.3751, 0.985], ["O", 0.7763, 0.0531, 0.8628], ["Ti", 0.8864, 0.5623, 0.7285], ["O", 0.7679, 0.7656, 0.4957], ["Ti", 0.149, 0.988, 0.9049]]}, "definitions": "The barrier for holes is the channel's valence edge less the insulator's, and that for electrons is the insulator's conduction edge less the channel's. By our own rule, the glass's valence edge passes over one filled level for every 20 anions, which in oxides usually puts it 0.2 to 0.7 eV under the highest, and with nitrogen can put it further. Its conduction edge passes over up to as many empty levels that are spread over fewer than ten atoms.", "run_times": ["r²SCAN and HSE06 on the channel's crystal in our DFT code (8 atoms): 26 s on 16 vCPUs (Intel Xeon).", "melt, quench and vibrations of the glass with PET-MAD, 6 runs (114 atoms): 1,503 to 3,183 s each on 4 vCPUs (AMD EPYC, Intel Xeon).", "r²SCAN relaxation of the glass in our DFT code, 6 runs (114 atoms): 190 to 636 s each on 16 vCPUs (AMD EPYC).", "levels of the glass in our DFT code, once with HSE06 and twice with dielectric-dependent PBE0, 6 runs (114 atoms): 344 to 808 s each on 16 vCPUs (AMD EPYC).", "melt and quench of the insulator on the channel with PET-MAD, 10 runs (218 atoms): 1,131 to 3,279 s each on 16 vCPUs (AMD EPYC).", "r²SCAN relaxation of the stack in our DFT code, 10 runs (218 atoms): 140 to 341 s each on 16 vCPUs (AMD EPYC, Intel Xeon)."]}